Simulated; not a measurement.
{"formula": "KZrS2", "space_group": "R-3m", "property": "electron–phonon coupling and superconductivity", "method": {"name": "An attempt at harmonic phonons and their coupling to the electrons by linear response in r²SCAN, without spin–orbit coupling, and then at the isotropic Eliashberg equations, with an assumed μ* of 0.13, the conventional value (arXiv:cond-mat/9604124), which we take at the phonons' root mean square energy", "program": "dft", "known_error": "In our tests, several metals that have been made had an imaginary phonon in PBEsol, and of the 48 that didn't, three had one in r²SCAN."}, "notes": ["The DFT code relaxed the crystal again in r²SCAN, where its volume is the same. Linear response gave its harmonic phonons and their coupling to the electrons, on a mesh that stands for a supercell 15 Å wide. The electrons' smearing of 0.4 eV, with which the phonons were calculated, can hide a weak charge-density wave. For the sums over the Fermi surface, the phonons and their coupling were interpolated onto a much denser mesh."], "caution": "Some of these results are doubtful; see the notes after them.", "structure": {"cell": {"a": 3.743, "c": 22.251}, "sites": [["K", "3a", 0, 0, 0], ["Zr", "3b", 0, 0, 0.5], ["S", "6c", 0, 0, 0.2339]], "relaxed_in": "r²SCAN", "starting_structure": "a calculated one from the Materials Project"}, "values": {"electron_phonon_coupling_lambda": null, "superconducting_temperature_K": null}, "ground_state": {"method": "r²SCAN", "program": "dft", "energy_above_hull_meV_per_atom": 2, "magnetic_order": "none"}, "notes_on_the_results": {"notes": ["No value is given. In r²SCAN it has an imaginary harmonic phonon, of 3.6i meV at q = (0.29, 0, 1.25) in the reciprocal axes of the cell that is given. The crystal may distort, or be held by its atoms' own motion, or the functional may be wrong. A mode this small can also come from too few k-points. In that phonon, Zr has 64% of the atoms' mean square displacement and S 30%. That displacement is 67% in the plane of a and b and 33% along c. Of the mean square motion between Zr and its nearest neighbours (S), 12% is along the bonds and the rest across them. There were 7 runs, in which the phonons' mesh, the k-points and the Fermi surface's mesh stood for supercells of the following widths. At 11, 34 and 91 Å, some phonons came out imaginary between the calculated wavevectors, and λ was 1.04. At 13, 39 and 105 Å, some phonons came out imaginary between the calculated wavevectors, and λ was 0.94. At 15, 30 and 105 Å, some phonons came out imaginary between the calculated wavevectors, and λ was 1.08. At 17, 34 and 101 Å, a calculated phonon was imaginary, at 1.5i meV. At 19, 38 and 113 Å, some phonons came out imaginary between the calculated wavevectors. At 22, 45 and 134 Å, a calculated phonon was imaginary, at 1.7i meV. At 26, 52 and 105 Å, a calculated phonon was imaginary, at 3.6i meV. The last run that gave numbers is the one at 15, 30 and 105 Å.", "The run's numbers follow all the same. They may be far off.", "Coupling: λ = 1.08, with 0.41 states per eV per atom at r²SCAN's Fermi level. The phonons that couple have a logarithmic mean of 10.1 meV and a root mean square of 15.0 meV, so λ⟨ω²⟩ = 244 meV². That product goes inversely as the mass of the atoms that move, so it weighs light atoms most, and compares the strength of scattering only between crystals of like masses. The highest phonon is 43.2 meV.", "Phonons under 8.6 meV give half of λ. By wavevector, the 30% of the zone that couples most strongly gives half. The three lowest of the 12 branches give 82%. By the atoms that move, K gives 0.11, Zr gives 0.71 and S gives 0.27.", "Transition: the isotropic Eliashberg equations give 7.7 K with an assumed repulsion of μ* = 0.13 at the phonons' root mean square energy, 9.1 K with 0.10 and 6.4 K with 0.16. McMillan's formula gives 8.0 K, and Allen and Dynes's 8.6 K.", "The anisotropic equations, which let the gap vary over the Fermi surface as it can in a clean crystal, and follow the density of states away from the Fermi level, give 8.0 K. At a quarter of that temperature, the middle 90% of the states at the Fermi level have gaps of 1.07 to 1.51 meV, a spread of 33% of their mean.", "The coupling makes the electrons 1 + λ = 2.08 times as heavy, and with that their heat capacity over the temperature is γ = 8.09 mJ/(mol K²) per formula unit. The bands alone give a plasma energy of E = 3.6 eV and a Fermi speed of v = 0.53 × 10⁶ m/s, in the mean over directions. Without defects, the London penetration depth is then ħc√(1 + λ)/E = 78 nm. Mitrović's fit gives a superconducting gap of Δ = 1.3 meV for the isotropic transition, and so a coherence length of ħv/(πΔ(1 + λ)) = 40.8 nm.", "With an eighth of the points on the mesh for the Fermi surface, λ comes out within 1%, and the transition 0.1 K lower. The full mesh's density of states is within 3% of the converged one. These numbers are from the run at 15, 30 and 105 Å. The usual correction of the interpolated phonons, from a finer mesh of k-points, couldn't be had, so they are interpolated plainly, which can put λ a fifth or more off."]}, "run_times": {"this_property": ["r²SCAN single point (4 atoms, 100 k-points): 4 s on 4 vCPUs (AMD EPYC).", "r²SCAN relaxation (4 atoms, 400 k-points, 2 steps): 8 s on 4 vCPUs (Intel Xeon).", "r²SCAN relaxation (4 atoms, 2,700 k-points, 2 steps): 8 s on 16 vCPUs (Intel Xeon).", "r²SCAN DFPT electron–phonon coupling with its ground state, Boltzmann resistivity and Eliashberg equations, 3 runs (4 atoms): from 5.9 min (256 k-points, 32-point q-mesh, 10,976-point fine k- and q-mesh) to 12 min (675 k-points, 25-point q-mesh, 12,800-point fine k- and q-mesh) on 16 vCPUs, summing to 28 min.", "r²SCAN DFPT electron–phonon coupling with its ground state, Boltzmann resistivity and Eliashberg equations, completed despite an imaginary phonon, 3 runs (4 atoms): from 9.2 min (392 k-points, 49-point q-mesh, 10,584-point fine k- and q-mesh) to 58 min (800 k-points, 100-point q-mesh, 21,600-point fine k- and q-mesh) on 60 vCPUs (Intel Xeon), summing to 93 min.", "r²SCAN DFPT electron–phonon coupling with its ground state, Boltzmann resistivity and Eliashberg equations, stopped early after an imaginary phonon (4 atoms, 1,568 k-points, 196-point q-mesh): 8.4 min on 60 vCPUs (Intel Xeon).", "Together these used 109 vCPU-hours."]}}